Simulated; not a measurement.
{"formula": "ZnSnO3", "space_group": "R3c", "property": "piezoelectric response", "method": {"name": "r²SCAN, from the Berry phases and stresses of strained cells, the Born charges and the vibrations at Γ, at 0 K", "program": "our DFT code", "known_error": "In our tests of r²SCAN on three crystals like wurtzite, d₃₃ was 2 to 20% from the measured one, and a soft crystal's coefficients, or those whose electrons' and atoms' parts largely cancel, can be much further off."}, "notes": ["The coefficients are the independent ones of one domain, in Voigt's notation, with x along a and y in the plane of a and b. e is for a held strain, and d for a free crystal.", "The values leave out spin–orbit coupling.", "The remaining notes are on the crystal's structure and ground state.", "The gap of an oxide of Zn, Cd, In or tetravalent Sn in r²SCAN is often half the real one."], "caution": "The crystal's structure or ground state is in some doubt; see the notes after the results.", "values": {"largest_longitudinal_e_C_per_m2": 0.85, "largest_longitudinal_d_pC_per_N": 3.2, "largest_shear_d_pC_per_N": 5.8, "size_of_hydrostatic_d_pC_per_N": 3.8, "largest_longitudinal_g_mV_m_per_N": 22.9, "largest_thickness_coupling_k2_percent": 1.6, "largest_shear_thickness_coupling_k2_percent": 2.4, "largest_clamped_film_e31f_C_per_m2": 0.64, "largest_harvesting_figure_GPa": 2.1, "e_C_per_m2": {"e15": -0.46, "e22": -0.06, "e31": -0.89, "e33": -0.54}, "d_pC_per_N": {"d15": -5.8, "d22": -0.4, "d31": -1.7, "d33": -0.4}, "elastic_constants_GPa": {"C11": 335, "C12": 157, "C13": 129, "C33": 272, "C44": 78.7, "C14": 0.9}}, "structure": {"cell": {"a": 5.27, "c": 14.021}, "sites": [["Zn", "6a", 0, 0, 0], ["Sn", "6a", 0, 0, 0.2179], ["O", "18b", 0.0358, 0.3569, 0.2876]], "relaxed_in": "r²SCAN", "starting_structure": "a calculated one from the Materials Project"}, "ground_state": {"method": "r²SCAN", "program": "our DFT code", "energy_above_hull_meV_per_atom": 32, "magnetic_order": "none"}, "notes_on_the_results": {"notes": ["The longitudinal e is largest in size along (x, y, z) = (0.00, 0.74, 0.67), at −0.85 C/m². Of that, −0.02 comes from the electrons with the atoms held, and −0.83 from the atoms' shifts.", "A plate's most nearly longitudinal thickness vibration has a coupling k² of up to 1.6%, with the plate's normal along (x, y, z) = (0.00, 0.76, 0.65). Along it, the static permittivity with the cell held is 16.7, and the stiffness against stretching is 299 GPa. A shear thickness vibration's k² is up to 2.4%, with the normal along a.", "In a film that its substrate holds in the plane, the transverse coefficient e₃₁,f, which is the charge on its faces for a stretch in the plane, is up to 0.64 C/m² in size, with the film's normal along c. The harvesting figure e₃₁,f²/ε is up to 2.1 GPa, with the normal along (x, y, z) = (0.02, 0.00, 1.00), where the film's relative permittivity is 22.4.", "In size, the largest longitudinal d is 3.2 pC/N, along (x, y, z) = (0.00, 0.82, 0.57). The largest voltage coefficient g of a plate with electrodes on its faces, which is d over the free crystal's permittivity, both along its normal, is 22.9 mV m/N, along (x, y, z) = (0.00, 0.87, 0.49). The largest shear coefficient of any cut is 5.8 pC/N in size, with the field along a, and the shear in a plane that contains the field. The hydrostatic coefficient, which is the polarisation that an equal pressure on all sides gives, is 3.8 pC/N in size. For a field along the polar axis, in whichever sense gives the larger result, the least of the three principal strain coefficients is 0.4 pC/N. That is no further from zero than its error of 0.8 pC/N, so its sign isn't settled.", "The remaining notes are on the crystal's structure and ground state.", "Only estimates put some other structures of this formula higher, so one may still be lower. They rest partly on a stored DFT result in VASP's r²SCAN+rVV10, shifted by a fit to the scale of our DFT code's r²SCAN, and partly on a structure that a learned potential relaxed, and DFT didn't."]}, "run_times": {"this_property": ["Our DFT code, r²SCAN DFPT Γ-point phonons, permittivity and Born charges with their ground state (10 atoms, 5×5×5 k-mesh, 6×6×6 k-mesh for the field's response in a reduced basis): 2.8 min on 16 vCPUs (AMD EPYC).", "Our DFT code, r²SCAN single point with Berry-phase polarisation, 5 runs (10 atoms, 7×7×7 k-mesh): 13 to 25 s each on 4 vCPUs (AMD EPYC), summing to 1.8 min.", "Together these used 52 vCPU-minutes."]}}